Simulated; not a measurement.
{"formula": "K2B4O7", "space_group": "P-1", "property": "relaxed structure and ground state", "method": {"name": "LDA", "program": "dft", "in_general": "The crystal is relaxed with density functional theory in a plane-wave PAW code, using LDA, the local density approximation, with spin. DFT starts from a learned potential's guess (PET-MAD or PET-OMat) where that lies near the starting structure, and from the starting structure too where the guess goes far. A few collinear magnetic orders are tried wherever a moment survives, and the relaxation keeps the starting symmetry unless such an order lowers it. All this is at 0 K, for perfectly ordered crystals, without zero-point energy, spin–orbit coupling, a Hubbard U or long-range dispersion forces.", "caveats": ["Its PAW files were made for PBE, and in tests two programs' LDA formation energies typically differed by 0.01 eV per atom, and by 0.02 in oxides."]}, "structure": {"cell": {"a": 6.391, "b": 9.399, "c": 10.241, "alpha": 89.6, "beta": 77.37, "gamma": 78.66}, "sites": [["K", "2i", 0.1217, 0.127, 0.0404], ["K", "2i", 0.1621, 0.5225, 0.1251], ["K", "2i", 0.24, 1.0097, 0.405], ["K", "2i", 0.2981, 0.6295, 0.5026], ["B", "2i", 0.0445, 0.1503, 0.7293], ["B", "2i", 0.1566, 0.3052, 0.546], ["B", "2i", 0.3157, 0.909, 0.727], ["B", "2i", 0.3079, 0.3129, 0.7486], ["B", "2i", 0.3727, 0.8147, 0.1603], ["B", "2i", 0.379, 0.5543, 0.8159], ["B", "2i", 0.3731, 0.3029, 0.3143], ["B", "2i", 0.4508, 0.7799, 0.9075], ["O", "2i", 0.004, 0.2278, 0.6076], ["O", "2i", 0.1556, 0.8784, 0.1844], ["O", "2i", 0.146, 0.2313, 0.8051], ["O", "2i", 0.1789, 0.0086, 0.672], ["O", "2i", 0.1667, 0.3282, 0.4126], ["O", "2i", 0.2671, 0.4445, 0.8356], ["O", "2i", 0.3053, 0.9043, 0.8612], ["O", "2i", 0.2897, 0.3573, 0.6116], ["O", "2i", 0.334, 0.6564, 0.9178], ["O", "2i", 0.3415, 0.256, 0.1887], ["O", "2i", 0.4668, 0.8113, 0.6376], ["O", "2i", 0.4648, 0.7674, 0.2653], ["O", "2i", 0.4657, 0.4373, 0.2985], ["O", "2i", 0.4969, 0.8081, 0.0343]], "relaxed_in": "LDA", "starting_structure": "a measured one from the Crystallography Open Database", "before_relaxation": {"space_group": "P-1", "cell": {"a": 6.484, "b": 9.604, "c": 10.413, "alpha": 89.28, "beta": 77.25, "gamma": 78.75}, "sites": [["K", "2i", 0.1306, 0.1249, 0.0414], ["K", "2i", 0.1639, 0.52, 0.1255], ["K", "2i", 0.2508, 0.9988, 0.4071], ["K", "2i", 0.2876, 0.6257, 0.5026], ["B", "2i", 0.0498, 0.1547, 0.7321], ["B", "2i", 0.1685, 0.3, 0.5461], ["B", "2i", 0.3088, 0.9112, 0.7296], ["B", "2i", 0.3134, 0.3137, 0.7492], ["B", "2i", 0.3668, 0.8075, 0.1562], ["B", "2i", 0.3747, 0.5566, 0.8119], ["B", "2i", 0.3839, 0.2978, 0.3157], ["B", "2i", 0.4431, 0.7772, 0.9055], ["O", "2i", 0.0119, 0.23, 0.6102], ["O", "2i", 0.1519, 0.8687, 0.181], ["O", "2i", 0.1553, 0.2313, 0.8057], ["O", "2i", 0.1762, 0.0121, 0.6775], ["O", "2i", 0.1803, 0.3206, 0.4147], ["O", "2i", 0.2669, 0.4467, 0.8306], ["O", "2i", 0.2982, 0.9015, 0.8621], ["O", "2i", 0.3034, 0.3501, 0.6101], ["O", "2i", 0.329, 0.6545, 0.9134], ["O", "2i", 0.351, 0.2554, 0.1907], ["O", "2i", 0.4554, 0.8167, 0.639], ["O", "2i", 0.4593, 0.7619, 0.2593], ["O", "2i", 0.4749, 0.431, 0.3019], ["O", "2i", 0.4884, 0.8023, 0.0314]]}}, "values": {"volume_Å3_per_atom": 11.31, "density_g_per_cm3": 2.64, "formation_energy_eV_per_atom": -2.696, "band_gap_eV": 4.95, "least_direct_gap_eV": 5.0, "magnetic_order": "none"}, "measured": ["Measured at an unlisted temperature: a = 6.484 Å, b = 9.604 Å, c = 10.413 Å, α = 89.28°, β = 77.25° and γ = 78.75° (Krogh-Moe, Acta Crystallographica B 28, 3089, 1972; COD 2107366). The relaxed volume is 5.1% smaller. In the measured cell, the relaxed fractional coordinates put every atom within 0.12 Å of its measured place."], "notes_on_the_results": {"notes": ["Relaxed K₂B₄O₇: space group P-1, 52 atoms in the primitive cell, 11.31 Å³ per atom, 2.64 g/cm³", "Neighbours: K1 has 8 O (6 at 2.58 to 2.77 and 2 at 3.15 to 3.20 Å) [2 more O at 3.44 to 3.52 Å]. K2 has 7 O at 2.60 to 3.26 Å [3 more O at 3.39 to 3.46 Å]. K3 has 10 O at 2.68 to 3.41 Å and 1 K at 3.29 Å [1 more O at 3.59 Å]. K4 has 8 O at 2.59 to 2.85 Å [1 more O at 3.30 Å]. B1, B4, B7 and B8 have 4 O at 1.42 to 1.49 Å. B2, B3, B5 and B6 have 3 O at 1.35 to 1.38 Å. O1 and O13 have 2 B at 1.37 to 1.49 Å (117° apart) and 3 K at 2.59 to 2.98 Å. O2 and O11 have 2 B at 1.37 to 1.49 Å (120 to 135° apart) and 3 K (2 at 2.72 to 2.78 and 1 at 3.20 to 3.41 Å). O3, O4, O5, O7, O8 and O12 have 2 B at 1.35 to 1.49 Å (117 to 129° apart) and 2 K at 2.58 to 2.99 Å. O6 has 2 B at 1.36 and 1.48 Å (126° apart) and 2 K at 2.64 and 2.96 Å. O9 has 2 B at 1.37 and 1.49 Å (121° apart) and 3 K (1 at 2.60, 1 at 3.15 and 1 at 3.26 Å). O10 has 2 B at 1.43 and 1.45 Å (110° apart) and 3 K (1 at 2.68, 1 at 2.72 and 1 at 3.25 Å). O14 has 2 B at 1.35 and 1.43 Å (131° apart) and 1 K at 2.58 Å. The shortest K–B distance is 2.98 Å and K–K 3.17 Å.", "Formation energy: −2.696 eV per atom, from bcc K (space group Im-3m), α-rhombohedral B (space group R-3m) and O₂ molecules.", "Magnetism: no moments survive from a start with parallel spins.", "Band gap (LDA): 4.95 eV, indirect, from the zone-boundary point k = (0.5, 0.5, 0) to Γ. The least direct gap is 5.00 eV, at Γ. Here k is in the reciprocal axes of the conventional cell."]}, "run_times": {"this_calculation": ["The learned potential PET-MAD, first guess at the structure, which DFT may not use (52 atoms): 28 s on 4 vCPUs (Intel Xeon).", "LDA single point, 2 runs (52 atoms): 24 s (72 k-points) and 26 s (18 k-points, spin-polarised) on 16 vCPUs (Intel Xeon).", "LDA relaxation (52 atoms, 18 k-points, 6 steps): 15 s on 16 vCPUs (Intel Xeon).", "LDA single point with band energies, 2 runs (52 atoms, 18 k-points): 10 s (bands at 15 k-points) and 51 s (bands at 74 k-points) on 16 vCPUs.", "Together these used 35 vCPU-minutes."]}}